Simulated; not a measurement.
{"formula": "Sr4RhO6", "space_group": "R-3c", "property": "dielectric response", "method": {"name": "PBEsol+U (U = 3.5 eV on Rh) perturbation theory, at 0 K, in its magnetic order and averaged over that order's domains", "program": "dft", "known_error": "In our tests of PBEsol on magnetic insulators, nearly all with a U, the electronic permittivity was typically 17% above the measured one (17 crystals, whose mean errors ran from 5 to 40%), and the static one typically 15% off, mostly too high, and at worst by about 43% (19, many measured at room temperature), but no tested crystal had a moment on a 4d or 5d metal."}, "notes": ["Those differ slightly, which adds to the error of any difference between the runs, and can by itself fail a check.", "The remaining notes are on the crystal's structure and ground state.", "r²SCAN can choose the wrong magnetic order, or give one to a crystal that really has none."], "caution": "Some of these results are doubtful; see the notes after them.", "structure": {"cell": {"a": 9.725, "c": 11.852}, "sites": [["Sr", "6a", 0, 0, 0.25], ["Sr", "18e", 0.3677, 0, 0.25], ["Rh", "6b", 0, 0, 0], ["O", "36f", 0.0267, 0.1842, 0.4009]], "relaxed_in": "r²SCAN", "starting_structure": "a calculated one from the Materials Project"}, "values": {"static_permittivity": null, "electronic_permittivity": null, "ionic_permittivity": null, "refractive_index": null, "principal_refractive_indices": null, "birefringence": null, "reflectance_below_the_gap": null, "electronic_polarisability_Å3_per_formula_unit": null, "static_permittivity_tensor": null, "electronic_permittivity_tensor": null, "born_charges_e": null, "infrared_active_frequencies_cm-1": null, "permittivity_that_each_adds": null, "other_optical_frequencies_cm-1": null, "highest_polar_longitudinal_frequency_cm-1": null}, "ground_state": {"method": "r²SCAN", "program": "dft", "energy_above_hull_meV_per_atom": 0, "magnetic_order": "ferromagnetic", "kind_of_order_is_decided_in_this_method": false}, "notes_on_the_results": {"notes": ["In r²SCAN the gap is under 0.3 eV, so the crystal was relaxed again in PBEsol+U, with a U of 3.5 eV on Rh. These results are for that crystal, and the structure that is given is the one from which it began. The new cell is 2.2% smaller, and its gap on the k-mesh is 0.27 eV.", "The numbers that follow are only as calculated, and are too unsure to count as results. In PBEsol+U the least direct gap is only 0.27 eV, under our limit of 0.3 eV, below which the response to a field may not be converged.", "Electronic permittivity ε∞, with the ions held: 6.67 in the plane of a and b and 5.95 along c, with a mean of 6.43. Well below the gap and above the vibrations, the mean gives a refractive index of 2.537, and the birefringence is 0.144, with the lower index for a field along c. The least direct gap is only 0.27 eV in PBEsol+U, whose gaps are usually too narrow, so the electronic permittivity and the figures that follow from it may be too large. In our tests r²SCAN's ε∞ was 7% above measurement in GaAs, but 29% in Cu₂O, whose band edge has d states.", "Born charges in e, as means over directions: Sr1 +2.45 (principal values +1.62, +1.62 and +4.11), Sr2 +2.63 (principal values +2.06, +2.49 and +3.36), Rh +3.21, O −2.26 (principal values −3.35, −1.74 and −1.70).", "Static permittivity, with the ions free and the cell held: 18.3 in the plane of a and b and 15.9 along c, with a mean of 17.5. Of the 11.1 that the ions add to the mean permittivity, 2.43 comes from the vibration at 186 cm⁻¹ (kinetic energy 67% Sr, 20% O and 13% Rh), 1.38 from that at 237 cm⁻¹ (57% Sr, 23% O and 20% Rh) and 1.27 from that at 441 cm⁻¹ (72% O and 26% Rh). The lowest vibration that adds 0.1 or more is at 109 cm⁻¹ (91% Sr), and adds 0.82. The polar vibrations' mean frequency, weighted by what each adds and taken over inverse squares, is 183 cm⁻¹.", "Optical vibrations at Γ, without the longitudinal shift, run from 82 to 551 cm⁻¹, and number 63. The lowest optical vibration's kinetic energy is 88% Sr and 12% O, and the highest one's 100% O. With the field that a long polar wave brings, the polar vibrations reach 546 cm⁻¹ at most, so the highest frequency is still the 551 of one that isn't polar.", "The remaining notes are on the crystal's structure and ground state.", "The magnetic order is undecided, since the lowest states are too close to rank with confidence.", "A distortion to a lower symmetry strains the crystal by up to 0.8% and shifts atoms by up to 0.04 Å, which is averaged out in the structure that is given.", "Without a U, the gap in r²SCAN of a compound with moments on an open d shell can be several times too narrow.", "The ground state leaves out spin–orbit coupling, which is strong on Rh, and can change or remove the moments, and with them the order and any gap."]}, "run_times": {"this_property": ["PBEsol+U single point, 8 runs (22 atoms, spin-polarised): from 13 s (16 k-points, light settings) to 25 s (32 k-points) on 4 vCPUs (AMD EPYC), summing to 2.3 min.", "PBEsol+U single point (22 atoms, 128 k-points, spin-polarised): 21 s on 16 vCPUs (AMD EPYC).", "PBEsol+U search for the lowest filling of the orbitals, 2 runs (22 atoms, 12 k-points, spin-polarised, light settings): 13 s to 4.2 min each on 4 vCPUs (AMD EPYC).", "PBEsol+U single point, 2 runs (22 atoms, spin-polarised): 17 s (16 k-points, light settings) and 34 s (32 k-points) on 4 vCPUs (AMD EPYC).", "PBEsol+U relaxation, 2 runs (22 atoms, spin-polarised): 17 s (54 k-points, 7 steps) and 26 s (128 k-points, 2 steps) on 16 vCPUs (AMD EPYC).", "PBEsol+U single point with band energies, 2 runs (22 atoms, 128 k-points, spin-polarised): 23 s (bands at 13 k-points) and 35 s (bands at 129 k-points) on 16 vCPUs (AMD EPYC).", "PBEsol+U DFPT Γ-point phonons, permittivity and Born charges with their ground state (22 atoms, 128 k-points, 360-point k-mesh for the field's response in a reduced basis, spin-polarised): 44 min on 32 vCPUs (AMD EPYC).", "Together these used 24 vCPU-hours."]}}